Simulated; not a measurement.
{"formula": "CsAuBr4", "space_group": "C2/c", "property": "orbital make-up of the electronic states", "method": {"name": "r²SCAN+rVV10, with Löwdin's projections of the states", "program": "our DFT code", "known_error": "In our tests on 61 crystals, our DFT code and VASP agreed within 0.05 eV on a centre and 1 point on a share nine times in ten, but another choice of orbitals often changes a share by 10 to 60% of itself, and typically moves a centre by 0.1 eV, or by 0.3 for an early metal's d and 0.7 for a metal's p."}, "notes": ["Our DFT code projects the states on free atoms' orbitals, made orthogonal by Löwdin's method, and our own script averages over energy, so counts and shares are approximate.", "A shell's centre is the mean energy of the middle 80% of its filled states, over all its element's atoms, and its marks are the means around their 10% and 90% points. Its count includes its share of the bonds, so a formally empty shell has one too.", "Energies are from the valence-band top, and states are counted down to −12 eV, or −17 for Cs 5p and Br 4p. A shell may have gaps between its marks, so its centre is a mean and needn't be a level. Weight in a distant band can pull a mark far out, and the centre too.", "The shares of the highest filled and the lowest empty state are means over any states that are degenerate with them. Those within 0.3 eV can differ, since a flatter band nearby can outweigh that state.", "The rest of the states lies in shells that aren't named, such as most elements' outer s, or in no orbital, as between the atoms. Most metals' empty p shells aren't projected on, so their neighbours' counts and shares take in part of that weight.", "The empty d shell of Cs isn't projected on, so the other atoms' shares take in part of that weight.", "These states are calculated without spin–orbit coupling, which would split Au 5d, Br 4p and Cs 5p.", "The remaining notes are on the crystal's structure and ground state.", "In our tests on compounds of Rh, Ir, Pd, Pt or Au with oxygen or a halogen, the gap in r²SCAN+rVV10 was typically 30 to 50% narrower than HSE06's, which may itself be too wide."], "values": {"filled_shells": {"Cs 5p": {"electrons_per_atom": 6.0, "centre_eV": -6.36, "lower_mark_eV": -6.4, "upper_mark_eV": -6.0}, "Au 5d": {"electrons_per_atom": 9.2, "centre_eV": -3.71, "lower_mark_eV": -5.1, "upper_mark_eV": -1.4}, "Br 4p": {"electrons_per_atom": 5.4, "centre_eV": -1.36, "lower_mark_eV": -4.1, "upper_mark_eV": -0.2}}, "shares_within_0.3_eV_of_the_valence_band_top_percent": {"Br 4p": 93, "Au 5d": 6, "the rest": 1}, "shares_within_0.3_eV_of_the_conduction_band_bottom_percent": {"Br 4p": 70, "Au 5d": 27, "the rest": 3}, "shares_of_the_highest_filled_state_percent": {"Br 4p": 98, "Au 5d": 2, "the rest": 1}, "shares_of_the_lowest_empty_state_percent": {"Br 4p": 69, "Au 5d": 27, "the rest": 3}}, "structure": {"cell": {"a": 13.083, "b": 6.317, "c": 10.392, "beta": 101.01}, "sites": [["Cs", "4e", 0, 0.2354, 0.25], ["Au", "4c", 0.25, 0.25, 0], ["Br", "8f", 0.0617, 0.262, 0.9243], ["Br", "8f", 0.2283, 0.044, 0.6478]], "relaxed_in": "r²SCAN+rVV10", "starting_structure": "a calculated one, made by putting other elements into a structure from the Materials Project or the Crystallography Open Database and relaxing it with the learned potential PET-OMat"}, "ground_state": {"method": "r²SCAN+rVV10", "program": "our DFT code", "energy_above_hull_meV_per_atom": 0, "magnetic_order": "none"}, "notes_on_the_results": {"notes": ["The highest energy at which Cs 5p holds most of the states is −6.26 eV, and the next band begins 0.95 eV above that."]}, "run_times": {"this_property": ["Our DFT code, r²SCAN+rVV10 single point with density of states (12 atoms, 75 k-points, 600-point k-mesh for the density of states): 21 s on 16 vCPUs (AMD EPYC)."]}}